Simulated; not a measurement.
{"formula": "RbThReN4", "space_group": "P2_1/m", "property": "electric field gradients and quadrupole couplings", "method": {"name": "r²SCAN", "program": "dft", "known_error": "In our tests on 74 crystals, 83 quadrupole couplings of various elements lay typically 10% from the measured ones, and within 25% four times in five, though small ones can be far off."}, "notes": ["The gradients are for atoms at rest. Vzz is the tensor's principal value of largest size. A coupling is the size of eQVzz/h, for the isotope's tabulated quadrupole moment Q (Stone, IAEA, INDC(NDS)-0833, 2021). A site's number counts its element's sites in the structure's order. The gradients are calculated with harder PAW data than usual, which can change the gradients at elements other than Re by about a tenth.", "Spin–orbit coupling is left out, which can move the gradients at and beside Th and Re. In our tests it moved some heavy elements' by next to nothing, and Bi's in Bi₂Se₃ by over half.", "The remaining notes are on the crystal's structure and ground state.", "The gap in r²SCAN is typically 20 to 30% too narrow, by our tests."], "caution": "Some of these results are doubtful; see the notes after them.", "structure": {"cell": {"a": 6.229, "b": 5.963, "c": 7.945, "beta": 104.99}, "sites": [["Rb", "2e", 0.2085, 0.25, 0.4244], ["Th", "2e", 0.2814, 0.25, 0.9412], ["Re", "2e", 0.754, 0.25, 0.8461], ["N", "2e", 0.9445, 0.25, 0.0559], ["N", "2e", 0.941, 0.25, 0.7068], ["N", "4f", 0.4371, 0.5137, 0.1673]], "relaxed_in": "r²SCAN", "starting_structure": "a calculated one from the Alexandria database"}, "values": {"sites": {"Rb": {"Vzz_1e21_V_per_m2": -2.92, "asymmetry": 0.84, "isotope": "87Rb", "quadrupole_coupling_size_MHz": 9.44, "highest_NQR_line_MHz": 5.24}, "Th": {"Vzz_1e21_V_per_m2": 31.0, "asymmetry": 0.76, "isotope": "229Th", "quadrupole_coupling_size_MHz": 2328, "highest_NQR_line_MHz": 641}, "Re": {"Vzz_1e21_V_per_m2": -30.7, "asymmetry": 0.39, "Vzz_axis": "at 78° to its shortest bond (to N)", "isotope": "187Re", "quadrupole_coupling_size_MHz": 1441, "highest_NQR_line_MHz": 420}, "N1": {"Vzz_1e21_V_per_m2": 2.0, "asymmetry": 0.89, "isotope": "14N", "quadrupole_coupling_size_MHz": 0.99, "highest_NQR_line_MHz": 0.962}, "N2": {"Vzz_1e21_V_per_m2": -1.68, "asymmetry": 0.17, "isotope": "14N", "quadrupole_coupling_size_MHz": 0.831, "highest_NQR_line_MHz": 0.658}, "N3": {"Vzz_1e21_V_per_m2": -1.47, "asymmetry": 0.81, "isotope": "14N", "quadrupole_coupling_size_MHz": 0.727, "highest_NQR_line_MHz": 0.692}}}, "ground_state": {"method": "r²SCAN", "program": "dft", "energy_above_hull_meV_per_atom": 8, "magnetic_order": "none"}, "notes_on_the_results": {"notes": ["By Löwdin's projections, Re's d orbitals hold 5.07 electrons, and dxy + dx²−y² − (dxz + dyz)/2 − dz² is −0.02, with z along the axis of Vzz. These counts move charge from anions to cations, so they compare only between sites with like neighbours, and to about 0.03 electron. A positive imbalance makes Vzz more positive, but uneven p orbitals, which aren't counted, often outweigh it.", "Where the asymmetry is near 1, Vzz's sign and axis say little."]}, "run_times": {"this_property": ["r²SCAN single point with electric field gradients (14 atoms, 150 k-points, 800 eV cutoff): 58 s on 16 vCPUs (Intel Xeon).", "r²SCAN single point (14 atoms, 150 k-points): 12 s on 16 vCPUs (Intel Xeon).", "Together these used 19 vCPU-minutes."]}}